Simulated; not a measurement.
{"material": "amorphous Ge₃₇Sn₁₃Te₂₉Se₂₁", "nominal_atomic_percent": {"Ge": 37.0, "Se": 21.0, "Sn": 13.0, "Te": 29.0}, "how_its_cells_were_made": "A learned potential (a NEP) cooled 6 melts of about 100 atoms (starting temperature 1200 K) at 0.7 to 2.1 K/ps, under 0.3 GPa, and another, PET-MAD, annealed them. VASP, in r²SCAN+rVV10 without spin, then relaxed each glass's atoms and volume at 0 K. The melts were cooled under a load, which was chosen to bring six trial glasses near their measured densities. So fast a quench leaves more disorder than a real glass has, and the composition may really crystallise or unmix.", "cell": "Number 3 of 6. One cell's values scatter about the glass's.", "atoms_in_the_cell": {"Ge": 37, "Se": 21, "Sn": 13, "Te": 29}, "structure": {"method": "A learned potential's quench, last relaxed in r²SCAN+rVV10 by our DFT code.", "cubic_cell_side_angstrom": 14.388, "positions_angstrom": {"Ge": [[13.66, 2.28, 9.54], [11.85, 13.38, 9.16], [6.29, 11.13, 10.98], [4.57, 11.57, 13.96], [11.04, 6.84, 11.1], [1.82, 6.03, 5.81], [8.8, 12.97, 0.93], [1.72, 13.35, 8.63], [7.31, 5.95, 12.56], [12.01, 9.18, 1.22], [8.42, 0.4, 7.16], [4.28, 13.17, 4.41], [6.78, 7.02, 10.36], [9.54, 6.8, 13.22], [12.23, 10.96, 5.24], [7.74, 5.46, 2.02], [9.16, 10.92, 13.65], [8.96, 2.31, 0.22], [1.09, 5.17, 3.55], [13.04, 9.68, 11.8], [10.4, 0.63, 1.45], [5.94, 13.96, 7.48], [13.78, 9.16, 4.39], [13.22, 2.41, 13.56], [5.95, 12.32, 2.77], [0.02, 5.19, 7.28], [1.15, 2.0, 12.76], [3.49, 7.75, 12.2], [7.81, 3.88, 5.34], [6.9, 3.57, 11.75], [6.16, 3.6, 9.39], [4.91, 10.38, 7.37], [4.24, 5.6, 6.58], [0.83, 2.02, 2.15], [0.68, 13.13, 4.89], [8.02, 4.08, 7.83], [2.78, 3.55, 11.5]], "Se": [[12.81, 7.09, 3.71], [6.84, 11.29, 6.04], [3.22, 11.82, 6.06], [9.41, 5.24, 4.15], [6.63, 10.27, 13.17], [1.16, 3.74, 8.84], [12.13, 10.92, 13.7], [5.92, 9.17, 9.59], [7.92, 12.44, 9.84], [2.44, 3.02, 3.58], [11.99, 0.24, 13.92], [2.38, 13.68, 3.15], [10.36, 9.31, 5.6], [2.37, 9.48, 13.69], [8.3, 12.27, 3.29], [5.17, 0.78, 5.38], [12.98, 7.4, 12.68], [1.03, 0.53, 6.75], [1.95, 8.28, 10.12], [1.92, 0.81, 0.35], [0.67, 10.16, 2.58]], "Sn": [[1.24, 10.61, 11.23], [3.18, 9.35, 4.15], [12.54, 1.14, 7.28], [0.81, 7.96, 0.96], [11.12, 3.03, 3.37], [11.23, 6.66, 5.91], [4.2, 4.21, 0.8], [3.1, 2.44, 6.6], [0.27, 6.19, 10.85], [7.79, 9.46, 4.0], [8.74, 10.36, 7.83], [13.74, 12.81, 1.02], [10.22, 12.29, 11.32]], "Te": [[4.72, 1.47, 9.09], [13.75, 4.03, 1.31], [8.72, 6.48, 8.56], [0.33, 0.21, 10.89], [5.31, 8.05, 5.98], [13.44, 0.46, 3.32], [12.96, 3.63, 5.7], [10.84, 9.5, 10.25], [9.3, 8.55, 0.95], [6.15, 13.76, 0.58], [2.08, 5.54, 13.22], [12.91, 6.98, 8.48], [4.84, 2.43, 12.88], [10.22, 12.83, 6.97], [5.67, 6.62, 0.01], [5.6, 4.77, 4.25], [8.72, 1.46, 4.7], [1.17, 8.54, 6.29], [6.87, 2.9, 1.74], [4.6, 5.68, 9.64], [9.72, 2.2, 8.62], [13.92, 11.71, 8.49], [11.53, 11.52, 2.62], [4.14, 12.46, 11.28], [8.68, 1.72, 12.11], [3.04, 6.79, 2.5], [10.16, 4.73, 0.44], [12.26, 3.58, 11.41], [5.41, 9.91, 2.02]]}}, "density": {"method": "The volume that VASP's r²SCAN+rVV10 gave after the learned potential's quench.", "known_error": "It was about 4% under the measured density in 32 chalcogenide glasses and films.", "g_per_cm3": 5.35}, "thermal_conductivity": {"method": "Calculated by the harmonic theory of Allen and Feldman, in r²SCAN+rVV10 without spin, by our plane-wave PAW DFT code. That relaxed the cell's atoms again at its volume, to 0.003 eV/Å, and found its force constants by perturbation theory, at 300 eV and Γ. They were interpolated to 4×4×4 wavevectors. The long-ranged forces of the Born charges are left out in this cell, where the filled and empty levels at that k-point, which may be a defect's, lie within 0.5 eV, and the levels there are smeared by 0.05 eV. A mode's diffusivity sums its couplings to the others by the heat flux, and we gave that sum's delta function a Gaussian's standard deviation of 0.34 meV, which is four spacings of the lower half of the modes. The modes have Bose–Einstein statistics, and the structure is frozen at every temperature. Anharmonicity, the long free paths of sound waves, any electrons' heat and a film's interfaces are left out.", "known_error": "It usually reads low, and it failed its check on changes. For about 35 chalcogenide glasses and films at room temperature, it gave a median of about 0.75 of the measured value, and 0.6 to 1.15 for eight in ten. Most bulk selenides read about 0.7, as did Ge₂Sb₂Te₅, the best-measured film, while one laboratory's films and two Te-rich glasses mostly read high. It followed the changes among bulk Ge–Ga–Se glasses, but among like tellurides it did worse than assuming none. Other temperatures are unchecked, and many such glasses soften or crystallise below 600 K.", "at_300_k_w_per_m_k": 0.177, "along_x_y_and_z_at_300_k_w_per_m_k": [0.171, 0.149, 0.209], "by_temperature_w_per_m_k": {"100 K": 0.162, "150 K": 0.171, "200 K": 0.174, "250 K": 0.176, "300 K": 0.177, "400 K": 0.177, "500 K": 0.178, "600 K": 0.178}}, "notes_on_the_results": {"remarks": ["1 of the 6 melts showed Bragg peaks at first, and ended amorphous only when cooled again, faster."]}, "run_times": ["r²SCAN+rVV10 relaxation, perturbation theory and Allen–Feldman sums in our DFT code (100 atoms): 999 s on 16 vCPUs (AMD EPYC)."]}